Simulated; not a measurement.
{"formula": "CuInSeS", "space_group": "R3m", "property": "relaxed structure and formation energy", "method": {"name": "r²SCAN", "program": "dft", "known_error": "On compounds other than oxides and halides in our tests, it missed measured formation enthalpies by 0.06 eV per atom and volumes by 1.6% on average. Its competing phases and elements may have used any of our builds. Put on one zero, their energies agreed within 0.13 meV per atom in nine of ten, but about one magnetic run in fifty ended in another state."}, "notes": ["A learned potential took the relaxation's first steps, and DFT finished it. No distortion of lower symmetry was looked for, except any that an order of spins or orbitals brings, so the crystal may be unstable against one.", "The hull is built from a list of measured and predicted phases of these elements, in the same method. Most of those were relaxed by a learned potential and then loosely by DFT, which in a few left the potential's cell as it was.", "In our tests the cohesive energies of 22 transition metals missed by 0.4 eV per atom on average, and a compound carries its elements' errors in proportion.", "The states at the Fermi level are averaged over about 0.1 eV.", "r²SCAN puts Cu's and Ag's filled d levels too high, so such a compound's gap is typically 0.6 to 1.1 eV too narrow, and can close."], "values": {"formation_energy_eV_per_atom": -0.521, "energy_above_hull_meV_per_atom": 79, "cohesive_energy_eV_per_atom": 3.46, "band_gap_eV": 0.0, "states_at_fermi_level_per_eV_per_atom": 0.16, "unenhanced_sommerfeld_coefficient_mJ_per_K2_per_mol_of_atoms": 0.38, "density_g_per_cm3": 5.22, "volume_Å3_per_atom": 23.01, "magnetic_order": "none", "dimensions_of_bonding": 3, "is_polar": true, "nearest_neighbours_Å": {"Cu–S": 2.33, "Cu–Se": 2.4, "In–Se": 2.53}, "neighbours": {"Cu": "1 S at 2.33 Å and 3 Se at 2.40 Å [CuSSe₃ tetrahedron, angles 104 to 115°]", "In": "1 Se at 2.53 Å and 3 S at 2.58 Å [InSeS₃ tetrahedron, angles 103 to 115°]", "Se": "3 Cu at 2.40 Å and 1 In at 2.53 Å", "S": "1 Cu at 2.33 Å and 3 In at 2.58 Å"}, "shortest_distances_of_other_pairs_Å": {"Cu–In": 3.88}, "lowest_mixture_of_other_formulas": [{"formula": "CuInS2", "space_group": "I-42d", "share_of_atoms": 0.5, "formation_energy_eV_per_atom": -0.64, "structure_is_from": "the Materials Project"}, {"formula": "CuInSe2", "space_group": "I-42d", "share_of_atoms": 0.5, "formation_energy_eV_per_atom": -0.559, "structure_is_from": "the Materials Project"}], "energy_above_that_mixture_meV_per_atom": 79}, "measured": ["Measured on InCuSeS (alloy, I-42d): band gap 1.2 eV."], "structure": {"cell": {"a": 4.036, "c": 19.575}, "sites": [["Cu", "3a", 0, 0, 0], ["In", "3a", 0, 0, 0.4916], ["Se", "3a", 0, 0, 0.3625], ["S", "3a", 0, 0, 0.881]], "relaxed_in": "r²SCAN", "before_relaxation": {"source": "a calculated one from the Alexandria database", "space_group": "R3m", "cell": {"a": 4.081, "c": 19.785}, "sites": [["Cu", "3a", 0, 0, 0], ["In", "3a", 0, 0, 0.4914], ["Se", "3a", 0, 0, 0.3618], ["S", "3a", 0, 0, 0.8808]]}}, "notes_on_the_results": {"notes": ["Through its 3 Se and 1 S, Cu shares corners with 6 Cu (Cu–Se–Cu 115°) and 6 In. Through its 1 Se and 3 S, In shares corners with 6 Cu and 6 In (In–S–In 103°).", "The formation energy is relative to fcc Cu, tetragonal In, trigonal Se and orthorhombic S₈.", "Another structure of this formula, one from the Materials Project in space group I2_12_12_1, lies 74 meV per atom below the crystal. That structure has a formation energy of −0.595 eV per atom and 22.8 Å³ per atom, and is listed with 8 atoms in its primitive cell. On its own mesh of k-points, that structure's gap is 0.2 eV in r²SCAN (a full calculation, which looks between those k-points, may find it up to 1 eV narrower, or closed).", "No lower state came from starting with parallel spins.", "It has no gap, as the valence and conduction bands overlap, by at least 0.22 eV."]}, "run_times": {"relaxation_and_ground_state": ["The learned potential PET-MAD, first guess at the structure, which DFT may not use (4 atoms): 14 s on 4 vCPUs (AMD EPYC).", "r²SCAN single point, 4 runs (4 atoms): from 7 s (392 k-points, light settings) to 12 s (392 k-points, spin-polarised, light settings) on 4 vCPUs (AMD EPYC), summing to 39 s.", "r²SCAN relaxation (4 atoms, 500 k-points, 6 steps): 19 s on 4 vCPUs (AMD EPYC).", "r²SCAN relaxation (4 atoms, 2,704 k-points, 4 steps): 18 s on 16 vCPUs (AMD EPYC).", "r²SCAN single point with band energies, 3 runs (4 atoms, 500 k-points): from 10 s (bands at 22 k-points) to 15 s (bands at 213 k-points) on 4 vCPUs (AMD EPYC), summing to 35 s.", "r²SCAN single point with band energies (4 atoms, 500 k-points, bands at 837 k-points): 15 s on 16 vCPUs (AMD EPYC).", "Together these used 16 vCPU-minutes."]}}